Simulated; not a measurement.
{"material": "Zn(0001) on RuO₂(100) (rutile structure)", "family": "metal films on ceramics with which they would react", "design": {"metal": "Zn(0001)", "substrate": "RuO2(100)"}, "interface": "Zn(0001) on RuO₂(100) (rutile structure)", "metal_structure": "hcp", "model": "A clean film on a clean face, at 0 K. It is strained to a common cell with at least six of its atoms to a layer, and never to a smaller one or a multiple of that, even where the two lattices match, so it usually meets the face at many different sites. The work of adhesion is the work to part them, or twice the metal's surface energy if that is less. The contact angle follows from it by the Young–Dupré equation.", "method": "r²SCAN+rVV10 with PAW at 450 eV, in the DFT code. The learned potential PET-MAD searched for the face's reconstruction and the film's placing, and DFT relaxed the lowest that it found, with the ceramic's lower half held and the film's outer layers rigid. There is no dipole correction. Each material's crystal and surface energy, and an insulator's band edges, were calculated once beforehand, and aren't among this design's timed runs.", "check_against_measurements": {"summary": "This method failed its check. On 45 pairs that would react, changes in the work of adhesion were 1.3 J/m² from those of liquid drops, mostly read at second hand, where 0.45 was allowed and predicting none gives 0.94. Under half of the large changes had the right sign. The drops' works were divided by 0.78, for temperature. A real drop lies on the products of its reaction, while this film lies on the unreacted crystal. The angle was not scored, and the height and any barrier are unchecked.", "properties": {}}, "caution": "Some of these results are doubtful; see the notes after them.", "work_of_adhesion_J_per_m2": 1.15, "work_to_part_J_per_m2": 1.43, "work_to_part_before_sides_relax_J_per_m2": 3.11, "work_to_part_by_PET_MAD_J_per_m2": 0.94, "given_back_as_sides_relax_J_per_m2": {"film": 0.94, "ceramic": 0.74}, "contact_angle_degrees": 0, "metal_surface_energy_J_per_m2": 0.58, "ceramic_surface_energy_mean_of_both_faces_J_per_m2": 2.04, "first_layer_above_highest_ceramic_atom_angstrom": 1.24, "first_layer_to_nearest_ceramic_atom": {"Zn–O": {"least_angstrom": 1.84, "mean_angstrom": 2.23, "film_atoms": 12, "film_atoms_near_the_least": 9, "near_means_within_angstrom": 0.35}, "Zn–Ru": {"least_angstrom": 2.53, "mean_angstrom": 2.86, "film_atoms": 12, "film_atoms_near_the_least": 7, "near_means_within_angstrom": 0.35}}, "in_the_top_angstrom_of_a_cell_of_the_bare_face": "1 O and 1 Ru", "area_angstrom2": 69.3, "film_principal_strains": [-0.0118, -0.0147], "angle_as_laid_between_film_shortest_in_plane_bond_and_face_shortest_repeat_degrees": 0.0, "k_mesh": [6, 2, 1], "crystals": ["RuO₂ is indexed in P42/mnm, with a = 4.467 Å, c = 3.104 Å, as DFT relaxed it. It started from the Crystallography Open Database's entry 9007541, which PET-MAD relaxed first."], "structure_relaxed_by_PET_MAD": {"cell_angstrom": [[-4.467, 0.0, 0.0], [0.0, -15.519, 0.0], [0.0, 0.0, 29.476]], "elements": ["O", "O", "O", "O", "O", "Ru", "Ru", "Ru", "Ru", "Ru", "O", "O", "O", "O", "O", "O", "O", "O", "O", "O", "Ru", "Ru", "Ru", "Ru", "Ru", "O", "O", "O", "O", "O", "O", "O", "O", "O", "O", "Ru", "Ru", "Ru", "Ru", "Ru", "O", "O", "O", "O", "O", "O", "O", "O", "O", "O", "Ru", "Ru", "Ru", "Ru", "Ru", "O", "O", "O", "O", "O", "Zn", "Zn", "Zn", "Zn", "Zn", "Zn", "Zn", "Zn", "Zn", "Zn", "Zn", "Zn", "Zn", "Zn", "Zn", "Zn", "Zn", "Zn", "Zn", "Zn", "Zn", "Zn", "Zn", "Zn", "Zn", "Zn", "Zn", "Zn", "Zn", "Zn", "Zn", "Zn", "Zn", "Zn", "Zn", "Zn", "Zn", "Zn", "Zn", "Zn", "Zn", "Zn", "Zn", "Zn", "Zn", "Zn", "Zn", "Zn"], "positions_angstrom": [[-2.852, -12.414, 5.5], [-2.852, -9.31, 5.5], [-2.852, -6.206, 5.5], [-2.852, -3.102, 5.5], [-2.852, -15.518, 5.5], [-2.308, -10.862, 6.453], [-2.308, -7.758, 6.453], [-2.308, -4.654, 6.453], [-2.308, -1.551, 6.453], [-2.308, -13.966, 6.453], [-1.327, -12.415, 7.292], [-1.327, -9.311, 7.292], [-1.327, -6.207, 7.292], [-1.327, -3.103, 7.292], [-1.327, -15.518, 7.292], [-3.598, -10.863, 7.823], [-3.598, -7.759, 7.823], [-3.598, -4.655, 7.823], [-3.598, -1.552, 7.823], [-3.598, -13.967, 7.823], [0.0, -12.415, 8.686], [0.0, -9.311, 8.686], [0.0, -6.207, 8.686], [0.0, -3.104, 8.686], [0.0, -15.519, 8.686], [-0.869, -10.863, 9.564], [-0.869, -7.76, 9.564], [-0.869, -4.656, 9.564], [-0.869, -1.552, 9.564], [-0.869, -13.967, 9.564], [-3.11, -12.417, 10.081], [-3.11, -9.309, 10.083], [-3.11, -6.207, 10.085], [-3.11, -3.106, 10.085], [-3.11, -0.006, 10.083], [-2.23, -10.863, 10.949], [-2.232, -7.756, 10.962], [-2.228, -4.656, 10.958], [-2.231, -1.558, 10.962], [-2.23, -13.969, 10.949], [-1.375, -12.416, 11.828], [-1.379, -9.312, 11.831], [-1.383, -6.203, 11.858], [-1.381, -3.11, 11.857], [-1.378, -15.52, 11.832], [-3.584, -10.869, 12.349], [-3.604, -7.765, 12.358], [-3.585, -4.662, 12.363], [-3.602, -1.558, 12.359], [-3.583, -13.972, 12.349], [-0.041, -12.423, 13.129], [-0.051, -9.327, 13.138], [-0.044, -6.211, 13.164], [-0.042, -3.116, 13.164], [-0.051, -15.518, 13.139], [-0.734, -10.886, 14.179], [-0.786, -7.798, 14.179], [-0.54, -4.662, 14.306], [-0.783, -1.526, 14.18], [-0.733, -13.958, 14.18], [-4.006, -7.165, 16.694], [-6.284, -5.927, 16.915], [-3.659, -9.761, 16.642], [-6.29, -8.24, 15.727], [-3.556, -12.423, 16.66], [-5.989, -11.02, 15.929], [-3.651, -15.086, 16.644], [-5.983, -13.829, 15.933], [-4.007, -17.687, 16.688], [-6.3, -16.615, 15.72], [-4.056, -20.187, 16.038], [-6.282, -18.923, 16.912], [-4.873, -8.597, 18.73], [-7.075, -7.318, 19.228], [-4.852, -11.147, 18.58], [-7.034, -9.882, 19.311], [-4.849, -13.702, 18.581], [-7.018, -12.426, 19.318], [-4.875, -16.254, 18.714], [-7.032, -14.97, 19.314], [-4.819, -18.86, 19.207], [-7.075, -17.531, 19.228], [-4.819, -5.988, 19.205], [-7.076, -20.184, 19.195], [-4.074, -7.251, 21.606], [-6.308, -5.958, 21.606], [-4.074, -9.837, 21.606], [-6.308, -8.544, 21.606], [-4.074, -12.424, 21.606], [-6.308, -11.13, 21.606], [-4.074, -15.01, 21.606], [-6.308, -13.717, 21.606], [-4.074, -17.597, 21.606], [-6.308, -16.303, 21.606], [-4.074, -20.183, 21.606], [-6.308, -18.89, 21.606], [-4.819, -8.544, 23.976], [-7.052, -7.251, 23.976], [-4.819, -11.13, 23.976], [-7.052, -9.837, 23.976], [-4.819, -13.717, 23.976], [-7.052, -12.424, 23.976], [-4.819, -16.303, 23.976], [-7.052, -15.01, 23.976], [-4.819, -18.89, 23.976], [-7.052, -17.597, 23.976], [-4.819, -5.957, 23.976], [-7.052, -20.183, 23.976]]}, "structure_relaxed_by_DFT": {"cell_angstrom": [[-4.467, 0.0, 0.0], [0.0, -15.519, 0.0], [0.0, 0.0, 29.476]], "elements": ["O", "O", "O", "O", "O", "Ru", "Ru", "Ru", "Ru", "Ru", "O", "O", "O", "O", "O", "O", "O", "O", "O", "O", "Ru", "Ru", "Ru", "Ru", "Ru", "O", "O", "O", "O", "O", "O", "O", "O", "O", "O", "Ru", "Ru", "Ru", "Ru", "Ru", "O", "O", "O", "O", "O", "O", "O", "O", "O", "O", "Ru", "Ru", "Ru", "Ru", "Ru", "O", "O", "O", "O", "O", "Zn", "Zn", "Zn", "Zn", "Zn", "Zn", "Zn", "Zn", "Zn", "Zn", "Zn", "Zn", "Zn", "Zn", "Zn", "Zn", "Zn", "Zn", "Zn", "Zn", "Zn", "Zn", "Zn", "Zn", "Zn", "Zn", "Zn", "Zn", "Zn", "Zn", "Zn", "Zn", "Zn", "Zn", "Zn", "Zn", "Zn", "Zn", "Zn", "Zn", "Zn", "Zn", "Zn", "Zn", "Zn", "Zn", "Zn", "Zn"], "positions_angstrom": [[-2.852, -12.414, 5.5], [-2.852, -9.31, 5.5], [-2.852, -6.206, 5.5], [-2.852, -3.102, 5.5], [-2.852, -15.518, 5.5], [-2.308, -10.862, 6.453], [-2.308, -7.758, 6.453], [-2.308, -4.654, 6.453], [-2.308, -1.551, 6.453], [-2.308, -13.966, 6.453], [-1.327, -12.415, 7.292], [-1.327, -9.311, 7.292], [-1.327, -6.207, 7.292], [-1.327, -3.103, 7.292], [-1.327, -15.518, 7.292], [-3.598, -10.863, 7.823], [-3.598, -7.759, 7.823], [-3.598, -4.655, 7.823], [-3.598, -1.552, 7.823], [-3.598, -13.967, 7.823], [0.0, -12.415, 8.686], [0.0, -9.311, 8.686], [0.0, -6.207, 8.686], [0.0, -3.104, 8.686], [0.0, -15.519, 8.686], [-0.869, -10.863, 9.564], [-0.869, -7.76, 9.564], [-0.869, -4.656, 9.564], [-0.869, -1.552, 9.564], [-0.869, -13.967, 9.564], [-3.119, -12.417, 10.092], [-3.119, -9.324, 10.074], [-3.12, -6.202, 10.066], [-3.118, -3.106, 10.064], [-3.117, 0.014, 10.071], [-2.231, -10.869, 10.957], [-2.24, -7.765, 10.927], [-2.239, -4.653, 10.93], [-2.237, -1.545, 10.925], [-2.229, -13.963, 10.957], [-1.377, -12.416, 11.854], [-1.378, -9.302, 11.78], [-1.366, -6.212, 11.741], [-1.365, -3.094, 11.741], [-1.376, -15.53, 11.78], [-3.568, -10.854, 12.41], [-3.573, -7.727, 12.302], [-3.556, -4.648, 12.362], [-3.566, -1.579, 12.297], [-3.568, -13.984, 12.41], [-0.045, -12.417, 13.312], [-0.049, -9.238, 13.198], [-0.063, -6.197, 13.115], [-0.061, -3.097, 13.12], [-0.049, -15.601, 13.203], [-0.964, -10.761, 14.234], [-1.152, -7.694, 14.02], [-0.837, -4.646, 13.955], [-1.157, -1.615, 14.045], [-0.962, -14.079, 14.235], [-4.958, -7.22, 15.885], [-7.274, -5.924, 16.055], [-4.54, -9.839, 15.847], [-7.325, -8.105, 14.743], [-3.963, -12.418, 15.962], [-7.266, -10.849, 14.363], [-4.522, -15.001, 15.865], [-7.263, -13.984, 14.353], [-4.971, -17.62, 15.915], [-7.334, -16.733, 14.759], [-5.054, -20.183, 15.908], [-7.283, -18.924, 16.042], [-5.659, -8.615, 17.929], [-7.909, -7.328, 18.29], [-5.566, -11.157, 17.912], [-7.797, -9.886, 18.29], [-5.565, -13.671, 17.92], [-7.735, -12.414, 18.396], [-5.648, -16.216, 17.97], [-7.789, -14.943, 18.287], [-5.71, -18.83, 18.218], [-7.902, -17.508, 18.284], [-5.71, -6.008, 18.225], [-7.968, -20.177, 18.294], [-4.919, -7.242, 20.559], [-7.152, -5.949, 20.559], [-4.919, -9.829, 20.559], [-7.152, -8.536, 20.559], [-4.919, -12.415, 20.559], [-7.152, -11.122, 20.559], [-4.919, -15.002, 20.559], [-7.152, -13.709, 20.559], [-4.919, -17.588, 20.559], [-7.152, -16.295, 20.559], [-4.919, -20.175, 20.559], [-7.152, -18.882, 20.559], [-5.663, -8.536, 22.929], [-7.897, -7.242, 22.929], [-5.663, -11.122, 22.929], [-7.897, -9.829, 22.929], [-5.663, -13.708, 22.929], [-7.897, -12.415, 22.929], [-5.663, -16.295, 22.929], [-7.897, -15.002, 22.929], [-5.663, -18.882, 22.929], [-7.897, -17.588, 22.929], [-5.663, -5.949, 22.929], [-7.897, -20.175, 22.929]]}, "work_of_adhesion_is_capped": "The calculated work to part is larger than the metal's own work of cohesion, so the work of adhesion is the latter. The work to part is the interface's, and a margin of under about 0.1 J/m² doesn't settle which would break first.", "notes_on_the_results": {"known_limit": "There is no Hubbard U, and no spin unless the metal is a magnet, so the oxide's metal ions at the cut face may be poorly described. ", "warnings": ["The first layer has been pulled out of shape. For 3 of its 12 Zn, the nearest atom of the film's other layers is 3.65 to 3.96 Å away, against 2.80 Å as it was laid. Parting the film just behind that layer wasn't calculated.", "By PET-MAD's energies of known phases, these two would react, by 0.62 eV an atom. This is their contact before any new phase has grown."]}, "run_times": ["search of a film's placings with PET-MAD (108 atoms): 213 s on 16 vCPUs (AMD EPYC).", "r²SCAN+rVV10 relaxation of a slab, 6 runs (48 to 108 atoms): 28 to 1,696 s each on 16 vCPUs (AMD EPYC, Intel Xeon)."]}